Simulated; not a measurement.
{"formula": "LaPd6Te2", "space_group": "I4mm", "property": "optical response and colour of a metal", "method": {"name": "r²SCAN", "program": "dft", "known_error": "In our tests on 21 metals, its reflectance near 633 nm missed the measured one by 4 percentage points in the median, but by 19 to 28 in copper, TiN and AuAl₂, and in an earlier test by 38 in VN."}, "notes": ["The spectrum is that of independent particles, without local fields or spin–orbit coupling. The free electrons' damping isn't calculated, but taken as 0.1 eV. The transitions between bands are smeared by 0.1 eV, and their lifetimes, which would smooth peaks and dips, are left out.", "A reflectance is a flat surface's at normal incidence, and the colour is that of its mirror reflection in daylight. They and ε are means over polarisations. The film is free-standing and has that mean ε, and the sunlight is AM1.5G. The sphere is far smaller than the wavelength, and a value for a range is a mean over photon energy. The dip is the lowest clear local minimum from 390 to 750 nm, and its place is only rough.", "r²SCAN misplaces the f levels of La, so the transitions from or to them are unreliable.", "The lowest plasmon is taken as the first energy at which ε₁ rises through zero with an ε₂ under 2, or under 5 if that zero is sharp. The strongest peak of energy loss can lie far higher. Over 8 eV ε₁ often grazes zero, so the plasmon can be many eV wide, and another zero could have counted. Its energy hasn't been tested against measurement."], "structure": {"cell": {"a": 4.165, "c": 21.148}, "sites": [["La", "2a", 0, 0, 0], ["Pd", "2a", 0, 0, 0.1993], ["Pd", "2a", 0, 0, 0.4979], ["Pd", "4b", 0, 0.5, 0.0998], ["Pd", "4b", 0, 0.5, 0.3982], ["Te", "2a", 0, 0, 0.3219], ["Te", "2a", 0, 0, 0.683]], "relaxed_in": "r²SCAN", "starting_structure": "a calculated one, made by putting other elements into a structure from the Materials Project or the Crystallography Open Database and relaxing it with the learned potential PET-OMat"}, "values": {"unscreened_plasma_energy_of_free_electrons_eV": 3.06, "least_unscreened_plasma_energy_over_polarisations_eV": 2.57, "polarisation_of_plasmon_and_onset": "across c", "lowest_plasmon_eV": 11.9, "interband_onset_eV": null, "reflectance_percent": {"450 nm": 45, "550 nm": 46, "633 nm": 51, "650 nm": 52}, "permittivity_at_633_nm": {"ε1": -0.86, "ε2": 16}, "dip_in_reflectance": {"wavelength_nm": 500, "reflectance_percent": 42}, "interband_ε2": {"0.5 eV": 58, "0.75 eV": 28, "1 eV": 18, "1.25 eV": 21, "1.5 eV": 22, "2 eV": 15, "3 eV": 12, "5 eV": 7.6}, "plasmonic_quality_−ε1/ε2_at_633_nm": 0.05, "colour_CIELAB": {"L*": 74, "a*": 5, "b*": 1, "C*": 5}, "sunlight_absorbed_by_an_opaque_piece_percent": 47, "daylight_through_a_10_nm_film_percent": 32, "width_of_hyperbolic_range_eV": 0.0, "absorption_of_a_small_sphere_in_water_um2_per_um3": {"400 to 700 nm": 18, "700 to 1350 nm": 6.4}, "mean_interband_ε2_from_800_to_2500_nm": 26}, "ground_state": {"method": "r²SCAN", "program": "dft", "energy_above_hull_meV_per_atom": 95, "magnetic_order": "none"}, "notes_on_the_results": {"notes": ["The free electrons' plasma energy is 3.06 eV (3.3 across c and 2.6 along c). The plasmon is given for light polarised across c, where the crystal conducts best. That polarisation's ε₁ first rises through zero at 1.15 eV, but with an ε₂ of 17 that is too damped to count as a plasmon. The lowest zero that is sharp, or has little loss, is the plasmon at 11.90 eV.", "Up to 8 eV, the mean ε₂ of the transitions between bands has a local peak of 22 at 1.4 eV. For light polarised across c, the ε₂ of the transitions between bands is already over 1 at 0.3 eV, the lowest energy that is looked at, so no onset is given. A clear window, in which it stays under 1 just above the plasmon, is looked for only where the plasmon lies under 5 eV.", "At 633 nm, by axis, ε is −1.6 + 15i across c and 0.67 + 18i along c.", "The absorption of a small sphere of it in water has no strong, clear peak between 0.5 and 5 eV, but rises to 53 μm² per μm³ by 5 eV. The sphere's plasmon needs ε₁ near −3.5 and a small ε₂.", "From 2.81 eV to 3.78 eV, ε₁ is negative for one polarisation and positive for another, and that is the widest of several such stretches. But to count as hyperbolic it has to be larger in size than ε₂ in both, and no such range is 0.05 eV wide. Within that stretch it comes nearest at 2.93 eV, where ε is −1.6 + 13i across c and 1.6 + 14i along c."]}, "run_times": {"this_property": ["r²SCAN single point with independent-particle optics (9 atoms, 324 k-points, 162-point k-mesh for the optics, 172 bands, k·p interpolation between the k-points): 2.5 min on 4 vCPUs (AMD EPYC)."]}}